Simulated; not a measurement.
{"material": "ZrO2 with Al on 6.25% of the cation sites and compensating vacancies on 1.56% of the O sites, as a (111) film at -3% biaxial strain", "series": ["Fluorite oxides with 2 Al on cation sites and 1 anion vacancy, in a cell of 32 formula units, as a (111) film at -3% strain: the host changes", "ZrO2 with 2 Al on cation sites and 1 anion vacancy, in a cell of 32 formula units, as a (111) film: the strain changes", "ZrO2 with 2 X on cation sites and 1 anion vacancy, in a cell of 32 formula units, as a (111) film at -3% strain: the element X changes"], "method": "Plane-wave PAW DFT in our DFT code, with static nuclei, in a neutral periodic cell of 32 formula units, Zr30Al2O63. Structures were searched with the learned potential PET-MAD, which also proposed the steps, and relaxed on r²SCAN+rVV10's forces at the k-point (¼, ¼, ¼). Values in r²SCAN, PBEsol and LDA are each relaxed again in that functional, on its own lattice, and HSE06's are single points on the r²SCAN+rVV10 structures. Energies, gaps and charges are taken on four k-points that include Γ, after a search for lower electronic states, which also tries spin in the main method, and in the others if the gap is narrow. A gap is between the last filled and the first empty level there, a defect's included. The smooth cutoff is centred at 570 eV, or 510 eV in HSE06. The film is a bulk cell with no surfaces, whose plane is held at this strain from the same composition's stress-free polar phase (positive is tensile). It can stretch and shear out of that plane. The polar phase's long axis is a, its polar and spacer layers alternate along b, and its polar axis is c. Space groups are those of the pure oxides. Each phase was tested for a plateau by relaxing its atoms further, towards 0.001 eV/Å, and then its cell if they moved, and any fall of over 0.5 meV per formula unit was kept. The cations are in one fixed quasi-random arrangement. Coordinations are Hoppe's effective ones, with their weighted bond lengths. PET-MAD tried each compensating vacancy or guest anion on each site in turn, separately in each stress-free phase. The search for the tetragonal phase leans against forms in which Hf and Zr lose their eighth bond, and of two searches for a sevenfold phase, one that keeps it whole is preferred to one that half collapses. Each rival phase is clamped to the same plane, in the lowest of the orientations that fit it best. The polar phase has the film's named orientation, and is listed again in its own lowest one, which is the fair match for its rivals. Lattices are in the first one's axes. The orientations that are tried follow the pure phase's shape and symmetry, so with dopants or vacancies an untried one can lie lower. The other methods keep the main one's orientations, which needn't be their lowest, as the functionals differ in how far they favour a denser one. A phase that wasn't found may last in an orientation that fits less well. Two cells' levels are lined up by the mean electrostatic potential at their O atoms. There is no vibrational, surface or interface energy.", "known_errors": ["The checks against measurements give mean differences, for r²SCAN+rVV10 unless another method is named. Our marks were set beforehand. A value's is in brackets, and changes between compositions or stresses have to be within 50% of their size, with 80% going the right way.", "The polar phase's lattice constants, against measured ones of HfO2 with Ce, Y or Zr and of ZrO2: 0.6% off on 16 values (mark 1%). This met our marks.", "The HSE06 gap, against a film of Hf0.5Zr0.5O2: 6% too high on 1 value (mark 10%). This met our marks.", "The tetragonal phase's energy over the monoclinic's at 0 K, against the heats of that change in hot HfO2 and ZrO2: 28% too high on 2 values (mark 30%); the change is 98% off. This missed our marks.", "Whether the dopants with which one lab found a high remanent polarisation (Y, La, Sr, Ba, Nd, Sm and Er) favour polar over monoclinic HfO2, at 6.25%, more than those with a low one (Al, Ga, In, Mg, Co and Ni): 42 of 42 pairs go the right way. This met our marks. The order within either group wasn't tested.", "Which way HfO2's phases move with more Y, Sr, Ba, Mg or Ce, against experiment: 5 of 6 go the right way. This met our marks. The wrong one is Mg's.", "Other dopants weren't checked, nor the effects of vacancies or strain.", "VASP's r²SCAN+rVV10 differs by 6% on 23 energies (of 36 meV per formula unit on average).", "In undoped crystals, on 33 energies (of 47 meV per formula unit on average), the differences from the RPA are 6% for r²SCAN+rVV10, 33% for r²SCAN, 13% for PBEsol, 35% for LDA and 50% for HSE06.", "A doped cell's stress-free phases are searched twice, the second time harder. So a lower form may remain.", "Another quasi-random arrangement of the dopants changed 84 energies between phases by 24% on average, and 28 meV per formula unit at most."], "energy_over_the_antipolar_phase_meV_per_formula_unit": {"tetragonal (P4₂/nmc)": {"r²SCAN+rVV10": -45.7, "r²SCAN": -47.6, "PBEsol": -45.4, "LDA": -55.2, "HSE06": -49.9, "methods_agree_on_the_sign": "yes"}}, "lowest_of_these": {"r²SCAN+rVV10": "tetragonal", "r²SCAN": "tetragonal", "PBEsol": "tetragonal", "LDA": "tetragonal", "HSE06": "tetragonal", "note": "In r²SCAN+rVV10 a cell that isn't counted as its phase lies lower still: the polar start's end and the best-oriented polar start's end."}, "phases": {"polar orthorhombic (Pca2₁)": {"search": "PET-MAD relaxed 1 start, of which 0 kept this phase, and r²SCAN+rVV10 refined 1.", "not_found": "In r²SCAN+rVV10 it relaxed to a structure nearer to the tetragonal phase. It ended 0.30 Å rms from the pure tetragonal phase, with 0 atoms over 0.7 Å from its sites, and 18% of the way to the polar phase. That end lies at -49.6 meV per formula unit from the antipolar phase."}, "monoclinic (P2₁/c)": {"search": "PET-MAD relaxed 1 start, of which 0 kept this phase, and r²SCAN+rVV10 refined 1.", "not_found": "In r²SCAN+rVV10 it relaxed to a structure nearer to the tetragonal phase. It ended 0.35 Å rms from the pure tetragonal phase, with 2 atoms over 0.7 Å from its sites, and 41% of the way to the monoclinic phase. That end lies at -46.9 meV per formula unit from the antipolar phase."}, "antipolar orthorhombic (Pbca)": {"search": "PET-MAD relaxed 20 starts, of which 20 kept this phase, and r²SCAN+rVV10 refined 2.", "r²SCAN+rVV10": {"a_b_c_A": [5.174, 4.991, 5.038], "angles_deg": [87.5, 87.8, 88.1], "volume_per_cation_site_A3": 32.45, "by_element": {"Al": {"coordination": 5.1, "bond_A": 1.903, "bader_charge_e": 2.59}, "Zr": {"coordination": 6.7, "bond_A": 2.127, "bader_charge_e": 2.68}, "O": {"coordination": 3.3, "bond_A": 2.108, "bader_charge_e": -1.36}}, "mean_stress_in_the_plane_GPa": -9.6}, "r²SCAN": {"a_b_c_A": [5.185, 5.005, 5.053], "angles_deg": [87.4, 87.9, 88.1]}, "PBEsol": {"a_b_c_A": [5.163, 4.981, 5.029], "angles_deg": [87.5, 87.8, 88.0]}, "LDA": {"a_b_c_A": [5.121, 4.944, 4.988], "angles_deg": [87.6, 87.7, 87.9]}, "gap_eV": {"r²SCAN+rVV10": 4.23, "r²SCAN": 4.2, "PBEsol": 3.7, "LDA": 3.72, "HSE06": 5.34}, "lowest_sites_found": [{"what": "anion vacancy", "bonded_sites": ["Al", "Zr", "Zr"], "nearest_dopant_A": 2.2}]}, "tetragonal (P4₂/nmc)": {"search": "PET-MAD relaxed 19 starts, of which 19 kept this phase, and r²SCAN+rVV10 refined 4.", "r²SCAN+rVV10": {"a_b_c_A": [5.225, 5.052, 5.061], "angles_deg": [86.6, 87.0, 86.9], "volume_per_cation_site_A3": 33.25, "by_element": {"Al": {"coordination": 4.1, "bond_A": 1.828, "bader_charge_e": 2.59}, "Zr": {"coordination": 6.5, "bond_A": 2.137, "bader_charge_e": 2.69}, "O": {"coordination": 3.2, "bond_A": 2.113, "bader_charge_e": -1.36}}, "mean_stress_in_the_plane_GPa": -2.6, "rms_shift_from_the_pure_phase_A": 0.19, "share_of_Hf_and_Zr_with_eight_bonds_of_those_that_vacancies_allow": 0.76}, "r²SCAN": {"a_b_c_A": [5.272, 5.068, 5.078], "angles_deg": [86.5, 86.7, 86.5]}, "PBEsol": {"a_b_c_A": [5.215, 5.045, 5.054], "angles_deg": [86.5, 86.9, 86.8]}, "LDA": {"a_b_c_A": [5.127, 5.0, 5.009], "angles_deg": [86.7, 87.4, 87.3]}, "gap_eV": {"r²SCAN+rVV10": 4.27, "r²SCAN": 4.24, "PBEsol": 3.83, "LDA": 3.88, "HSE06": 5.4}, "lowest_sites_found": [{"what": "anion vacancy", "bonded_sites": ["Al", "Zr", "Zr", "Zr"], "nearest_dopant_A": 2.3}]}, "best-oriented polar": {"search": "PET-MAD relaxed 6 starts, of which 0 kept this phase, and r²SCAN+rVV10 refined 1.", "not_found": "In r²SCAN+rVV10 it relaxed to a structure nearer to the tetragonal phase. It ended 0.22 Å rms from the pure tetragonal phase, with 0 atoms over 0.7 Å from its sites, and 9% of the way to the monoclinic phase. That end lies at -47.9 meV per formula unit from the antipolar phase."}, "non-polar orthorhombic (Pbcn)": {"not_found": "It wasn't found without stress, so it wasn't tried as a film."}}, "r²SCAN+rVV10_structure_of_the_polar_start's_end": {"cell_A": [[10.436, 0.39, 0.35], [0.238, 10.175, 0.35], [0.238, 0.39, 10.185]], "fractional_positions": {"Al": "0.9698 0.9712 0.9914; 0.2696 0.5108 0.2811", "Zr": "0.9940 0.9778 0.4842; 0.9933 0.2228 0.2317; 0.9945 0.2107 0.7435; 0.9938 0.4736 0.9882; 0.9990 0.4824 0.4882; 0.0001 0.7326 0.2395; 0.9880 0.7229 0.7398; 0.2595 0.0235 0.2798; 0.2629 0.0196 0.7694; 0.2632 0.2769 0.0410; 0.2546 0.2742 0.5256; 0.2570 0.5138 0.7832; 0.2601 0.7507 0.0404; 0.2399 0.7485 0.5113; 0.4849 0.0000 0.0128; 0.4900 0.9951 0.5134; 0.5042 0.2547 0.2721; 0.4949 0.2496 0.7694; 0.5036 0.5049 0.0168; 0.4981 0.5005 0.5161; 0.4994 0.7543 0.2654; 0.4887 0.7482 0.7595; 0.7512 0.9888 0.2534; 0.7504 0.9860 0.7545; 0.7578 0.2345 0.0006; 0.7577 0.2360 0.5040; 0.7591 0.4892 0.2537; 0.7513 0.4868 0.7511; 0.7588 0.7396 0.0001; 0.7537 0.7355 0.5006", "O": "0.1613 0.1292 0.1378; 0.0965 0.1274 0.3833; 0.1578 0.1255 0.6358; 0.0865 0.0543 0.8723; 0.0953 0.3699 0.1309; 0.1711 0.4070 0.3884; 0.0875 0.3587 0.6271; 0.1567 0.3696 0.8880; 0.1733 0.6252 0.1774; 0.0807 0.6525 0.4135; 0.1497 0.6152 0.6469; 0.1003 0.6287 0.8938; 0.0863 0.8548 0.0785; 0.1498 0.8809 0.3707; 0.0903 0.8615 0.6264; 0.4089 0.1430 0.1475; 0.3513 0.1322 0.4010; 0.4042 0.1285 0.6509; 0.3430 0.1367 0.8989; 0.3479 0.3998 0.1633; 0.4147 0.3699 0.4134; 0.3439 0.3783 0.6569; 0.4063 0.3824 0.9079; 0.4177 0.6504 0.1324; 0.3465 0.6197 0.3840; 0.3960 0.6316 0.6407; 0.3510 0.6320 0.8959; 0.3408 0.8899 0.1456; 0.3958 0.8759 0.3978; 0.3395 0.8779 0.6438; 0.3806 0.8805 0.8958; 0.6664 0.1576 0.1681; 0.5978 0.1411 0.4178; 0.6576 0.1492 0.6662; 0.5902 0.1487 0.9210; 0.5945 0.4093 0.1714; 0.6626 0.3929 0.4125; 0.5886 0.4016 0.6708; 0.6605 0.3960 0.9149; 0.6648 0.6524 0.1588; 0.5952 0.6434 0.4080; 0.6490 0.6439 0.6534; 0.5974 0.6494 0.9052; 0.5856 0.9124 0.1664; 0.6495 0.8886 0.4084; 0.5863 0.9011 0.6672; 0.6491 0.8952 0.9128; 0.9111 0.0986 0.1096; 0.8502 0.1124 0.3700; 0.9023 0.1025 0.6200; 0.8437 0.1063 0.8729; 0.8486 0.3600 0.1228; 0.9106 0.3598 0.3687; 0.8426 0.3560 0.6281; 0.9069 0.3495 0.8717; 0.9126 0.6077 0.1228; 0.8494 0.6131 0.3720; 0.8949 0.6036 0.6250; 0.8498 0.6064 0.8749; 0.8426 0.8644 0.1231; 0.8974 0.8630 0.3684; 0.8411 0.8568 0.6262; 0.9064 0.8578 0.8748"}}, "run_times": ["one phase's search with PET-MAD, and its r²SCAN+rVV10 relaxations in our DFT code, 10 runs (95 atoms): 533 to 2,902 s each on 4 vCPUs (AMD EPYC).", "tighter r²SCAN+rVV10 relaxations of the phases in our DFT code, 3 runs (95 atoms): 43 to 152 s each on 8 vCPUs (AMD EPYC, Intel Xeon).", "one phase's r²SCAN+rVV10 relaxations in our DFT code as a clamped film, with starts and steps from PET-MAD, 5 runs (95 atoms): 206 to 2,982 s each on 8 vCPUs (Intel Xeon).", "r²SCAN+rVV10 single points in our DFT code, with a search for lower electronic states and Bader charges (95 atoms): 781 s on 8 vCPUs (AMD EPYC).", "the phases, bands and saddle relaxed again in r²SCAN, in our DFT code, with steps from PET-MAD (95 atoms): 421 s on 8 vCPUs (Intel Xeon).", "tighter r²SCAN relaxations of the phases in our DFT code (95 atoms): 136 s on 8 vCPUs (Intel Xeon).", "r²SCAN single points in our DFT code, with a search for lower electronic states (95 atoms): 99 s on 8 vCPUs (AMD EPYC).", "the phases, bands and saddle relaxed again in PBEsol, in our DFT code, with steps from PET-MAD (95 atoms): 102 s on 8 vCPUs (Intel Xeon).", "tighter PBEsol relaxations of the phases in our DFT code (95 atoms): 76 s on 8 vCPUs (Intel Xeon).", "PBEsol single points in our DFT code, with a search for lower electronic states (95 atoms): 36 s on 8 vCPUs (Intel Xeon).", "the phases, bands and saddle relaxed again in LDA, in our DFT code, with steps from PET-MAD (95 atoms): 297 s on 8 vCPUs (Intel Xeon).", "tighter LDA relaxations of the phases in our DFT code (95 atoms): 78 s on 8 vCPUs (Intel Xeon).", "LDA single points in our DFT code, with a search for lower electronic states (95 atoms): 28 s on 8 vCPUs (Intel Xeon).", "HSE06 single points in our DFT code, with a search for lower electronic states (95 atoms): 461 s on 16 vCPUs (AMD EPYC)."]}